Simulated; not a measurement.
{"formula": "CaMg5", "space_group": "Cmmm", "property": "plasma frequency and Fermi velocity", "method": {"name": "r²SCAN", "program": "The DFT code and BoltzTraP2 26.3.1", "known_error": "In our tests on 28 metals, its plasma frequencies missed the measured ones by 13% in the median and were mostly too high, most of all in the magnets Fe and FeSn, at 1.7 and 2.6 times the measured."}, "notes": ["BoltzTraP2 interpolated the bands from 1620 irreducible k-points. The sums over the Fermi surface are at 300 K, without spin–orbit coupling. The plasma frequency is Drude's, unscreened. All electrons are taken to have one mean free path λ, which isn't calculated. Correlations that make electrons heavier are left out."], "values": {"plasma_frequency_eV": 6.09, "rms_fermi_velocity_1e5_m_per_s": 8.17, "resistivity_times_mean_free_path_1e-16_ohm_m2": 11.3, "lowest_plasma_frequency_eV": 5.93, "highest_plasma_frequency_eV": 6.27, "resistivity_times_mean_free_path_along_best_axis_1e-16_ohm_m2": 10.8, "resistivity_times_mean_free_path_along_worst_axis_1e-16_ohm_m2": 11.6}, "structure": {"cell": {"a": 4.832, "b": 12.93, "c": 4.875}, "sites": [["Ca", "2a", 0, 0, 0], ["Mg", "2c", 0.5, 0, 0.5], ["Mg", "4i", 0, 0.3222, 0], ["Mg", "4j", 0, 0.1725, 0.5]], "relaxed_in": "r²SCAN", "starting_structure": "a calculated one from the Alexandria database"}, "ground_state": {"method": "r²SCAN", "program": "dft", "energy_above_hull_meV_per_atom": 57, "magnetic_order": "none"}, "notes_on_the_results": {"notes": ["The plasma frequency is 6.27 eV along a, 6.06 along b and 5.93 along c, with a root mean square of 6.09. On their own k-mesh, these sums have 0.54 states per eV and atom at the Fermi level.", "The resistivity times λ is 10.8 × 10⁻¹⁶ Ω m² along a, 11.5 along b and 11.6 along c, with a harmonic mean of 11.3.", "The remaining notes are on the crystal's structure and ground state.", "Another structure of this formula, one built by analogy with a form of SrMg₅, in space group P6/mmm, lies 12 meV per atom below the crystal."]}, "run_times": {"this_property": ["r²SCAN single point with band energies (6 atoms, 288 k-points, bands at 92 k-points): 11 s on 4 vCPUs (AMD EPYC).", "r²SCAN single point with band energies, 6 runs (6 atoms, 288 k-points): from 8 s (bands at 320 k-points) to 19 s (bands at 1,620 k-points) on 16 vCPUs (Intel Xeon), summing to 70 s.", "BoltzTraP2, band interpolation and Boltzmann transport, 4 runs (6 atoms, 7 bands): from 10 s (92 irreducible k-points) to 21 s (1,620 irreducible k-points) on 4 vCPUs (AMD EPYC), summing to 58 s.", "Together these used 23 vCPU-minutes."]}}